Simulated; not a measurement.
{"material": "Cmcm ZrSi₂(010) on Pm-3n W(100)", "family": "joints between two conductors", "design": {"substrate": "W Pm-3n", "film": "ZrSi2", "fit": 1}, "method": "One abrupt interface between two stoichiometric slabs in vacuum, at 0 K, with the film strained to the substrate. Indices are on the axes of each space group's standard setting. Each crystal was relaxed beforehand in r²SCAN+rVV10 in VASP. The learned potential PET-MAD ranked its faces and endings, and with D3 chose the arrangement, and but for magnetic metals and some other magnets set the film's thinning and inner displacements and each slab's far face, which DFT holds as they are. r²SCAN+rVV10 in our DFT code (PAW, 480 eV, dipole correction) relaxed up to 6 Å on each side of the interface, and the same atoms of each slab alone, for up to three pairs of endings. The values are those of the pair with the highest work of separation less the cost of its two cuts, which is the potential's less what the bare slabs gain in DFT.", "check_against_measurements": {"summary": "The works were compared with published values for 30 pairs. The 6 pairs of solid elements, whose values rest on estimated surface energies, were 0.27 J/m² off (root mean square), but the 24 of a metal on a carbide, nitride or boride, mostly measured as liquid drops and then raised by 28% (the median by which the solid metals' calculated surface energies exceed their liquids' measured surface tensions), were 1.3 J/m² too high on average, and their differences hardly beat predicting none (1.15 against 1.26 J/m²). The work functions of 41 faces, nearly all of elements, were 0.31 eV off, and 0.11 eV too low on average. Works between other compounds, and the distance, are unchecked. About a fifth of the library was added after this comparison: most of its magnets, ordered alloys and semimetals, every crystal of over 24 atoms, and those with Pr, Nd or a noble gas.", "properties": {"work of separation": {"bar": "missed, with an error in a change of 1.18 J/m², against a bar of 0.45 and 1.44 for predicting no change", "least_change_taken_as_resolved": "1.45 J/m²"}, "contact potential": {"bar": "missed, with an error in a change of 0.41 eV, against a bar of 0.30 and 0.82 for predicting no change", "least_change_taken_as_resolved": "0.45 eV"}}}, "warnings": ["Nothing tests how far the two crystals would react in time, or whether this interface could be grown. Other faces, endings or oxygen contents can give very different values."], "substrate": {"formula": "W", "space_group": "Pm-3n", "lattice_lengths_A": [5.037, 5.037, 5.037], "face": "(100)", "cells_in_the_ending": 1, "outer_planes_before_relaxing": "W₃, W at 1.3 Å, W₃ at 2.5 Å", "bare_work_function_eV": 5.13}, "film": {"formula": "ZrSi2", "space_group": "Cmcm", "lattice_lengths_A": [3.682, 14.811, 3.664], "face": "(010)", "cells_in_the_ending": 1, "outer_planes_before_relaxing": "Si, Zr at 0.8 Å, Si₂ at 2.9 Å", "on_the_relaxed_bare_face": "each element's outermost atom lies at a depth of 0.0 Å for Si and 0.8 Å for Zr", "note": "The lattice lengths are the unstrained crystal's, and the bare levels the strained film's.", "bare_work_function_eV": 4.48}, "fit": "2 cells of ZrSi₂(010) on 1 of W(100), with [10-1] along [010], in 25.4 Å² and 44 atoms; the film is strained by −2.8% and −3.3% in the plane and +2.8% along its normal", "values": {"work_of_separation_J_per_m2": 5.58, "shortest_distance_across_A": 2.47, "contact_potential_eV": -0.65}, "standard_errors": {}, "definitions": {"work_of_separation_J_per_m2": "The energy to part the interface into two relaxed slabs, with the film still strained.", "shortest_distance_across_A": "The shortest distance between an atom of the substrate and one of the film.", "contact_potential_eV": "The film's work function less the substrate's, on the bare faces that join."}, "search": ["the learned potential PET-MAD, with D3's dispersion, relaxed 48 placings of 6 pairs of endings, and has a work of separation of 5.76 J/m² for this one", "W ends, before relaxing and in one cell of its face, in W₃, W at 1.3 Å, W₃ at 2.5 Å", "ZrSi₂ ends, before relaxing and in one cell of its face, in Si, Zr at 0.8 Å, Si₂ at 2.9 Å"], "other_endings": ["in the same DFT with ZrSi₂ ending in Si₂, Zr at 2.1 Å, Si at 2.9 Å, which ranks 0.18 J/m² behind: contact potential +0.33 eV and work of separation 5.56 J/m², with a bare work function of 5.45 eV for ZrSi₂ and Si–W nearest across (its joined cell's furthest atom, of W, moved 0.21 Å)", "in the same DFT with ZrSi₂ ending in Zr, Si at 0.8 Å, Si at 2.3 Å, which ranks 0.49 J/m² behind: contact potential −1.56 eV and work of separation 5.12 J/m², with a bare work function of 3.56 eV for ZrSi₂ and Si–W nearest across (its joined cell's furthest atom, of Zr, moved 0.31 Å)"], "bonding": "shortest distance across 2.47 Å (Si–W, the film's atom first); contacts within 1.17 times their covalent radii and 0.7 Å of both atoms' shortest: Si–W 31.5 per nm² at 2.47–3.00 Å, Zr–W 11.8 per nm² at 2.94–3.24 Å", "structure": {"cell_A": [[5.037, 0.0, 0.0], [0.0, 5.037, 0.0], [0.0, 0.0, 40.32]], "symbols": "W W W W W W W W W W W W W W W W W W W W Si Zr Si Si Zr Si Si Zr Si Si Zr Si Si Zr Si Si Zr Si Si Zr Si Si Zr Si", "substrate_atoms": 20, "positions_from_the_learned_potential_A": [[5.03, 2.52, 6.93], [0.0, 5.04, 7.9], [2.52, 1.25, 8.14], [2.52, 3.79, 8.14], [5.04, 2.52, 9.31], [2.52, 2.52, 10.58], [1.25, 5.04, 10.56], [3.79, 5.04, 10.56], [0.0, 2.52, 11.85], [0.0, 0.0, 13.09], [2.52, 1.26, 13.09], [2.52, 3.78, 13.09], [5.04, 2.52, 14.39], [2.51, 2.52, 15.56], [1.26, 0.0, 15.57], [3.79, 5.04, 15.58], [5.02, 2.52, 16.99], [0.03, 0.01, 18.1], [2.53, 1.26, 17.97], [2.53, 3.78, 17.97], [4.82, 1.25, 33.39], [4.82, 3.77, 32.69], [1.05, 2.52, 30.55], [3.56, 2.51, 30.56], [4.83, 1.26, 28.39], [4.83, 3.78, 27.52], [1.04, 0.0, 25.99], [1.04, 2.52, 25.12], [2.31, 1.27, 22.95], [4.82, 1.26, 22.95], [3.55, 2.52, 20.75], [0.9, 2.52, 19.47], [2.3, 3.77, 33.39], [2.3, 1.25, 32.69], [3.57, 5.04, 30.55], [1.05, 5.03, 30.56], [2.31, 3.78, 28.39], [2.31, 1.26, 27.52], [3.56, 2.52, 25.99], [3.56, 0.0, 25.12], [4.82, 3.77, 22.95], [2.31, 3.77, 22.95], [1.08, 5.04, 20.84], [3.54, 5.03, 20.02]], "relaxed_positions_A": [[5.03, 2.52, 6.93], [0.0, 5.04, 7.9], [2.52, 1.25, 8.14], [2.52, 3.79, 8.14], [5.04, 2.52, 9.31], [2.52, 2.52, 10.58], [1.25, 5.04, 10.56], [3.79, 5.04, 10.56], [0.0, 2.52, 11.85], [0.0, 0.0, 13.09], [2.52, 1.26, 13.09], [2.52, 3.78, 13.09], [5.04, 2.52, 14.4], [2.53, 2.52, 15.58], [1.27, 0.0, 15.59], [3.8, 5.04, 15.61], [5.04, 2.52, 16.98], [0.07, 0.0, 18.13], [2.56, 1.25, 18.01], [2.56, 3.79, 18.02], [4.81, 1.25, 33.49], [4.81, 3.77, 32.8], [1.04, 2.52, 30.66], [3.55, 2.51, 30.66], [4.82, 1.26, 28.5], [4.82, 3.78, 27.63], [1.03, -0.0, 26.09], [1.03, 2.52, 25.22], [2.3, 1.26, 23.04], [4.82, 1.27, 23.03], [3.53, 2.52, 20.84], [0.91, 2.52, 19.52], [2.29, 3.77, 33.49], [2.29, 1.25, 32.8], [3.56, 5.03, 30.66], [1.04, 5.03, 30.66], [2.3, 3.78, 28.5], [2.3, 1.26, 27.63], [3.55, 2.52, 26.09], [3.55, -0.0, 25.22], [4.82, 3.77, 23.04], [2.3, 3.77, 23.04], [1.07, 5.04, 20.9], [3.55, 5.04, 20.05]], "largest_force_eV_per_A": 0.031}, "run_times": ["structure search with the learned potential PET-MAD and D3 (44 atoms): 118 s on 16 vCPUs (AMD EPYC).", "r²SCAN+rVV10 relaxation of a slab in our DFT code, 6 runs (20 to 44 atoms): 47 to 343 s each on 16 vCPUs (AMD EPYC, Intel Xeon).", "r²SCAN+rVV10 single point of a slab in our DFT code, 7 runs (20 to 44 atoms): 12 to 64 s each on 16 vCPUs (AMD EPYC, Intel Xeon).", "r²SCAN+rVV10 relaxation of a slab in our DFT code (24 atoms): 136 s on 16 vCPUs (Intel Xeon)."]}